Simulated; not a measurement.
{"series": "Core levels after adsorption of Zr(NEtMe)4 on bare oxides", "what_changes": "the oxide", "about": "These values are gathered from the members' own records, and the series may have further members that aren't given here. A pair of members is compared in the methods that have both. The methods disagree on it if two put it in opposite orders, each by more than any stated margin, and it's otherwise too close to tell if one is within that margin. Signs are counted likewise. A percentage is null where the mean size is within the margin. Agreement between methods doesn't show that they're right.", "quantities": [{"quantity": "Zr 3d5/2 binding energy from the clean face's vacuum level, in eV", "methods_and_checks": ["Plane-wave PAW DFT in VASP 6.6.1, as the difference of total energies with and without a core hole, corrected on a surface for the hole's periodic images. Each functional takes the same structure, which r²SCAN+rVV10 in our DFT code relaxed, mostly from a learned potential's proposal. Each element's binding energies are tied to one measured line, so the functionals' agreement on their size shows little, and it's their changes between members that test them. The runs have a frozen core, and on our test molecules r²SCAN's 2p shifts of Al, Si, P and S were on average 6 to 7% larger than all-electron PySCF's, by up to 0.6 eV, and some metals' were off by as large a share or more. A small shift whose initial- and final-state parts nearly cancel can be off by a larger one. A member with unlike atoms of an element gives the sort that its note names. Unless the quantity names an element, that atom can be of another element from one member to the next, as the one that binds comes first. Outside metals each face has its own zero, its vacuum level, so a change of binding energy between faces includes that of their potentials, and spectra wouldn't show it as it stands. Members can differ in their site and coverage, and their own records have the known errors."], "members": [{"member": "bare MgO(100)", "note": "3d5/2 of Zr in Zr(NEtMe)4, bonded to 4 N, and to O of the surface; its sort is unchecked against measurements", "r²SCAN": 185.18, "HSE06": 185.17, "PBEsol": 184.85}, {"member": "bare α-Al₂O₃(0001)", "note": "3d5/2 of Zr in Zr(NEtMe)4, bonded to 4 N, and to 3 O of the surface; its sort is unchecked against measurements", "r²SCAN": 186.95, "HSE06": 187.01, "PBEsol": 186.6}, {"member": "bare monoclinic ZrO₂(-111)", "note": "3d5/2 of Zr in Zr(NEtMe)4, bonded to 4 N, and to 2 O of the surface; its sort is unchecked against measurements", "r²SCAN": 185.68, "HSE06": 185.66, "PBEsol": 185.37}], "agreement": {"margin": 0.1, "all methods": {"on_each_member's_sign": {"agree": 3, "disagree": 0}, "on_each_pair's_order": {"agree": 3, "disagree": 0}}, "HSE06 against r²SCAN": {"on_each_member's_sign": {"agree": 3, "disagree": 0}, "on_each_pair's_order": {"agree": 3, "disagree": 0}, "mean_difference": 0.01, "mean_absolute_difference_as_percent_of_the_mean_size": 0.0, "mean_absolute_difference_in_changes_between_members_as_percent_of_their_mean_size": 4.5}, "PBEsol against r²SCAN": {"on_each_member's_sign": {"agree": 3, "disagree": 0}, "on_each_pair's_order": {"agree": 3, "disagree": 0}, "mean_difference": -0.33, "mean_absolute_difference_as_percent_of_the_mean_size": 0.2, "mean_absolute_difference_in_changes_between_members_as_percent_of_their_mean_size": 2.3}}}, {"quantity": "shift from free Zr(NEtMe)4's Zr bonded to 4 N, in eV", "methods_and_checks": ["Plane-wave PAW DFT in VASP 6.6.1, as the difference of total energies with and without a core hole, corrected on a surface for the hole's periodic images. Each functional takes the same structure, which r²SCAN+rVV10 in our DFT code relaxed, mostly from a learned potential's proposal. Each element's binding energies are tied to one measured line, so the functionals' agreement on their size shows little, and it's their changes between members that test them. The runs have a frozen core, and on our test molecules r²SCAN's 2p shifts of Al, Si, P and S were on average 6 to 7% larger than all-electron PySCF's, by up to 0.6 eV, and some metals' were off by as large a share or more. A small shift whose initial- and final-state parts nearly cancel can be off by a larger one. A member with unlike atoms of an element gives the sort that its note names. Unless the quantity names an element, that atom can be of another element from one member to the next, as the one that binds comes first. Outside metals each face has its own zero, its vacuum level, so a change of binding energy between faces includes that of their potentials, and spectra wouldn't show it as it stands. Members can differ in their site and coverage, and their own records have the known errors."], "members": [{"member": "bare MgO(100)", "note": "3d5/2 of Zr in Zr(NEtMe)4, bonded to 4 N, and to O of the surface; counted from free Zr(NEtMe)4's Zr bonded to 4 N; its sort is unchecked against measurements", "r²SCAN": 0.03, "HSE06": 0.02, "PBEsol": -0.01}, {"member": "bare α-Al₂O₃(0001)", "note": "3d5/2 of Zr in Zr(NEtMe)4, bonded to 4 N, and to 3 O of the surface; counted from free Zr(NEtMe)4's Zr bonded to 4 N; its sort is unchecked against measurements", "r²SCAN": 1.8, "HSE06": 1.86, "PBEsol": 1.73}, {"member": "bare monoclinic ZrO₂(-111)", "note": "3d5/2 of Zr in Zr(NEtMe)4, bonded to 4 N, and to 2 O of the surface; counted from free Zr(NEtMe)4's Zr bonded to 4 N; its sort is unchecked against measurements", "r²SCAN": 0.53, "HSE06": 0.51, "PBEsol": 0.51}], "agreement": {"margin": 0.1, "all methods": {"on_each_member's_sign": {"agree": 2, "disagree": 0, "too_close_to_tell": 1}, "on_each_pair's_order": {"agree": 3, "disagree": 0}}, "HSE06 against r²SCAN": {"on_each_member's_sign": {"agree": 2, "disagree": 0, "too_close_to_tell": 1}, "on_each_pair's_order": {"agree": 3, "disagree": 0}, "mean_difference": 0.01, "mean_absolute_difference_as_percent_of_the_mean_size": 3.8, "mean_absolute_difference_in_changes_between_members_as_percent_of_their_mean_size": 4.5}, "PBEsol against r²SCAN": {"on_each_member's_sign": {"agree": 2, "disagree": 0, "too_close_to_tell": 1}, "on_each_pair's_order": {"agree": 3, "disagree": 0}, "mean_difference": -0.0433, "mean_absolute_difference_as_percent_of_the_mean_size": 5.5, "mean_absolute_difference_in_changes_between_members_as_percent_of_their_mean_size": 2.8}}}, {"quantity": "N 1s binding energy from the clean face's vacuum level, in eV", "methods_and_checks": ["Plane-wave PAW DFT in VASP 6.6.1, as the difference of total energies with and without a core hole, corrected on a surface for the hole's periodic images. Each functional takes the same structure, which r²SCAN+rVV10 in our DFT code relaxed, mostly from a learned potential's proposal. Each element's binding energies are tied to one measured line, so the functionals' agreement on their size shows little, and it's their changes between members that test them. The runs have a frozen core, and on our test molecules r²SCAN's 2p shifts of Al, Si, P and S were on average 6 to 7% larger than all-electron PySCF's, by up to 0.6 eV, and some metals' were off by as large a share or more. A small shift whose initial- and final-state parts nearly cancel can be off by a larger one. A member with unlike atoms of an element gives the sort that its note names. Unless the quantity names an element, that atom can be of another element from one member to the next, as the one that binds comes first. Outside metals each face has its own zero, its vacuum level, so a change of binding energy between faces includes that of their potentials, and spectra wouldn't show it as it stands. Members can differ in their site and coverage, and their own records have the known errors."], "members": [{"member": "bare MgO(100)", "note": "1s of N in Zr(NEtMe)4, bonded to 2 C and Zr, and to Mg of the surface; its sort is unchecked against measurements", "r²SCAN": 402.3, "HSE06": 402.28, "PBEsol": 402.46}, {"member": "bare α-Al₂O₃(0001)", "note": "1s of N in Zr(NEtMe)4, bonded to 2 C and Zr, and to Al of the surface; its sort is unchecked against measurements", "r²SCAN": 403.45, "HSE06": 403.54, "PBEsol": 403.63}, {"member": "bare monoclinic ZrO₂(-111)", "note": "1s of N in Zr(NEtMe)4, bonded to 2 C and Zr, and to Zr of the surface; its sort is unchecked against measurements", "r²SCAN": 402.5, "HSE06": 402.57, "PBEsol": 402.68}], "agreement": {"margin": 0.1, "all methods": {"on_each_member's_sign": {"agree": 3, "disagree": 0}, "on_each_pair's_order": {"agree": 3, "disagree": 0}}, "HSE06 against r²SCAN": {"on_each_member's_sign": {"agree": 3, "disagree": 0}, "on_each_pair's_order": {"agree": 3, "disagree": 0}, "mean_difference": 0.0467, "mean_absolute_difference_as_percent_of_the_mean_size": 0.0, "mean_absolute_difference_in_changes_between_members_as_percent_of_their_mean_size": 9.6}, "PBEsol against r²SCAN": {"on_each_member's_sign": {"agree": 3, "disagree": 0}, "on_each_pair's_order": {"agree": 3, "disagree": 0}, "mean_difference": 0.173, "mean_absolute_difference_as_percent_of_the_mean_size": 0.0, "mean_absolute_difference_in_changes_between_members_as_percent_of_their_mean_size": 1.7}}}, {"quantity": "shift from free Zr(NEtMe)4's N bonded to 2 C and Zr, in eV", "methods_and_checks": ["Plane-wave PAW DFT in VASP 6.6.1, as the difference of total energies with and without a core hole, corrected on a surface for the hole's periodic images. Each functional takes the same structure, which r²SCAN+rVV10 in our DFT code relaxed, mostly from a learned potential's proposal. Each element's binding energies are tied to one measured line, so the functionals' agreement on their size shows little, and it's their changes between members that test them. The runs have a frozen core, and on our test molecules r²SCAN's 2p shifts of Al, Si, P and S were on average 6 to 7% larger than all-electron PySCF's, by up to 0.6 eV, and some metals' were off by as large a share or more. A small shift whose initial- and final-state parts nearly cancel can be off by a larger one. A member with unlike atoms of an element gives the sort that its note names. Unless the quantity names an element, that atom can be of another element from one member to the next, as the one that binds comes first. Outside metals each face has its own zero, its vacuum level, so a change of binding energy between faces includes that of their potentials, and spectra wouldn't show it as it stands. Members can differ in their site and coverage, and their own records have the known errors."], "members": [{"member": "bare MgO(100)", "note": "1s of N in Zr(NEtMe)4, bonded to 2 C and Zr, and to Mg of the surface; counted from free Zr(NEtMe)4's N bonded to 2 C and Zr; its sort is unchecked against measurements", "r²SCAN": -0.35, "HSE06": -0.39, "PBEsol": -0.37}, {"member": "bare α-Al₂O₃(0001)", "note": "1s of N in Zr(NEtMe)4, bonded to 2 C and Zr, and to Al of the surface; counted from free Zr(NEtMe)4's N bonded to 2 C and Zr; its sort is unchecked against measurements", "r²SCAN": 0.79, "HSE06": 0.86, "PBEsol": 0.79}, {"member": "bare monoclinic ZrO₂(-111)", "note": "1s of N in Zr(NEtMe)4, bonded to 2 C and Zr, and to Zr of the surface; counted from free Zr(NEtMe)4's N bonded to 2 C and Zr; its sort is unchecked against measurements", "r²SCAN": -0.15, "HSE06": -0.09, "PBEsol": -0.14}], "agreement": {"margin": 0.1, "all methods": {"on_each_member's_sign": {"agree": 2, "disagree": 0, "too_close_to_tell": 1}, "on_each_pair's_order": {"agree": 3, "disagree": 0}}, "HSE06 against r²SCAN": {"on_each_member's_sign": {"agree": 2, "disagree": 0, "too_close_to_tell": 1}, "on_each_pair's_order": {"agree": 3, "disagree": 0}, "mean_difference": 0.03, "mean_absolute_difference_as_percent_of_the_mean_size": 13.2, "mean_absolute_difference_in_changes_between_members_as_percent_of_their_mean_size": 9.6}, "PBEsol against r²SCAN": {"on_each_member's_sign": {"agree": 3, "disagree": 0}, "on_each_pair's_order": {"agree": 3, "disagree": 0}, "mean_difference": -0.00333, "mean_absolute_difference_as_percent_of_the_mean_size": 2.3, "mean_absolute_difference_in_changes_between_members_as_percent_of_their_mean_size": 2.6}}}, {"quantity": "C 1s binding energy from the clean face's vacuum level, in eV", "methods_and_checks": ["Plane-wave PAW DFT in VASP 6.6.1, as the difference of total energies with and without a core hole, corrected on a surface for the hole's periodic images. Each functional takes the same structure, which r²SCAN+rVV10 in our DFT code relaxed, mostly from a learned potential's proposal. Each element's binding energies are tied to one measured line, so the functionals' agreement on their size shows little, and it's their changes between members that test them. The runs have a frozen core, and on our test molecules r²SCAN's 2p shifts of Al, Si, P and S were on average 6 to 7% larger than all-electron PySCF's, by up to 0.6 eV, and some metals' were off by as large a share or more. A small shift whose initial- and final-state parts nearly cancel can be off by a larger one. A member with unlike atoms of an element gives the sort that its note names. Unless the quantity names an element, that atom can be of another element from one member to the next, as the one that binds comes first. Outside metals each face has its own zero, its vacuum level, so a change of binding energy between faces includes that of their potentials, and spectra wouldn't show it as it stands. Members can differ in their site and coverage, and their own records have the known errors."], "members": [{"member": "bare MgO(100)", "note": "1s of C in Zr(NEtMe)4, bonded to 3 H and N; its sort is unchecked against measurements", "r²SCAN": 289.95, "HSE06": 289.95, "PBEsol": 289.9}, {"member": "bare α-Al₂O₃(0001)", "note": "1s of C in Zr(NEtMe)4, bonded to 3 H and N; its sort is unchecked against measurements", "r²SCAN": 290.49, "HSE06": 290.52, "PBEsol": 290.46}, {"member": "bare monoclinic ZrO₂(-111)", "note": "1s of C in Zr(NEtMe)4, bonded to 2 H, N and C, and to Zr of the surface; its sort is unchecked against measurements", "r²SCAN": 290.73, "HSE06": 290.8, "PBEsol": 290.69}]}, {"quantity": "shift from free Zr(NEtMe)4's C bonded to 3 H and N, in eV", "methods_and_checks": ["Plane-wave PAW DFT in VASP 6.6.1, as the difference of total energies with and without a core hole, corrected on a surface for the hole's periodic images. Each functional takes the same structure, which r²SCAN+rVV10 in our DFT code relaxed, mostly from a learned potential's proposal. Each element's binding energies are tied to one measured line, so the functionals' agreement on their size shows little, and it's their changes between members that test them. The runs have a frozen core, and on our test molecules r²SCAN's 2p shifts of Al, Si, P and S were on average 6 to 7% larger than all-electron PySCF's, by up to 0.6 eV, and some metals' were off by as large a share or more. A small shift whose initial- and final-state parts nearly cancel can be off by a larger one. A member with unlike atoms of an element gives the sort that its note names. Unless the quantity names an element, that atom can be of another element from one member to the next, as the one that binds comes first. Outside metals each face has its own zero, its vacuum level, so a change of binding energy between faces includes that of their potentials, and spectra wouldn't show it as it stands. Members can differ in their site and coverage, and their own records have the known errors."], "members": [{"member": "bare MgO(100)", "note": "1s of C in Zr(NEtMe)4, bonded to 3 H and N; counted from free Zr(NEtMe)4's C bonded to 3 H and N (the mean of 4 such atoms, at 290.77 eV in r²SCAN, which lie from 290.72 to 290.89); its sort is unchecked against measurements", "r²SCAN": -0.82, "HSE06": -0.85, "PBEsol": -0.84}, {"member": "bare α-Al₂O₃(0001)", "note": "1s of C in Zr(NEtMe)4, bonded to 3 H and N; counted from free Zr(NEtMe)4's C bonded to 3 H and N (the mean of 4 such atoms, at 290.77 eV in r²SCAN, which lie from 290.72 to 290.89); its sort is unchecked against measurements", "r²SCAN": -0.28, "HSE06": -0.28, "PBEsol": -0.28}, {"member": "bare monoclinic ZrO₂(-111)", "note": "1s of C in Zr(NEtMe)4, bonded to 3 H and N; counted from free Zr(NEtMe)4's C bonded to 3 H and N (the mean of 4 such atoms, at 290.77 eV in r²SCAN, which lie from 290.72 to 290.89); its sort is unchecked against measurements", "r²SCAN": -0.67, "HSE06": -0.69, "PBEsol": -0.65}], "agreement": {"margin": 0.1, "all methods": {"on_each_member's_sign": {"agree": 3, "disagree": 0}, "on_each_pair's_order": {"agree": 3, "disagree": 0}}, "HSE06 against r²SCAN": {"on_each_member's_sign": {"agree": 3, "disagree": 0}, "on_each_pair's_order": {"agree": 3, "disagree": 0}, "mean_difference": -0.0167, "mean_absolute_difference_as_percent_of_the_mean_size": 2.8, "mean_absolute_difference_in_changes_between_members_as_percent_of_their_mean_size": 5.6}, "PBEsol against r²SCAN": {"on_each_member's_sign": {"agree": 3, "disagree": 0}, "on_each_pair's_order": {"agree": 3, "disagree": 0}, "mean_difference": 0.0, "mean_absolute_difference_as_percent_of_the_mean_size": 2.3, "mean_absolute_difference_in_changes_between_members_as_percent_of_their_mean_size": 7.4}}}, {"quantity": "shift from free Zr(NEtMe)4's C bonded to 2 H, N and C, in eV", "methods_and_checks": ["Plane-wave PAW DFT in VASP 6.6.1, as the difference of total energies with and without a core hole, corrected on a surface for the hole's periodic images. Each functional takes the same structure, which r²SCAN+rVV10 in our DFT code relaxed, mostly from a learned potential's proposal. Each element's binding energies are tied to one measured line, so the functionals' agreement on their size shows little, and it's their changes between members that test them. The runs have a frozen core, and on our test molecules r²SCAN's 2p shifts of Al, Si, P and S were on average 6 to 7% larger than all-electron PySCF's, by up to 0.6 eV, and some metals' were off by as large a share or more. A small shift whose initial- and final-state parts nearly cancel can be off by a larger one. A member with unlike atoms of an element gives the sort that its note names. Unless the quantity names an element, that atom can be of another element from one member to the next, as the one that binds comes first. Outside metals each face has its own zero, its vacuum level, so a change of binding energy between faces includes that of their potentials, and spectra wouldn't show it as it stands. Members can differ in their site and coverage, and their own records have the known errors."], "members": [{"member": "bare MgO(100)", "note": "1s of C in Zr(NEtMe)4, bonded to 2 H, N and C; counted from free Zr(NEtMe)4's C bonded to 2 H, N and C; its sort is unchecked against measurements", "r²SCAN": -0.66, "HSE06": -0.69, "PBEsol": -0.68}, {"member": "bare α-Al₂O₃(0001)", "note": "1s of C in Zr(NEtMe)4, bonded to 2 H, N and C; counted from free Zr(NEtMe)4's C bonded to 2 H, N and C; its sort is unchecked against measurements", "r²SCAN": -0.2, "HSE06": -0.21, "PBEsol": -0.21}, {"member": "bare monoclinic ZrO₂(-111)", "note": "1s of C in Zr(NEtMe)4, bonded to 2 H, N and C, and to Zr of the surface; counted from free Zr(NEtMe)4's C bonded to 2 H, N and C; its sort is unchecked against measurements", "r²SCAN": -0.06, "HSE06": -0.03, "PBEsol": -0.11}], "agreement": {"margin": 0.1, "all methods": {"on_each_member's_sign": {"agree": 2, "disagree": 0, "too_close_to_tell": 1}, "on_each_pair's_order": {"agree": 2, "disagree": 0, "too_close_to_tell": 1}}, "HSE06 against r²SCAN": {"on_each_member's_sign": {"agree": 2, "disagree": 0, "too_close_to_tell": 1}, "on_each_pair's_order": {"agree": 3, "disagree": 0}, "mean_difference": -0.00333, "mean_absolute_difference_as_percent_of_the_mean_size": 7.6, "mean_absolute_difference_in_changes_between_members_as_percent_of_their_mean_size": 10.0}, "PBEsol against r²SCAN": {"on_each_member's_sign": {"agree": 2, "disagree": 0, "too_close_to_tell": 1}, "on_each_pair's_order": {"agree": 2, "disagree": 0, "too_close_to_tell": 1}, "mean_difference": -0.0267, "mean_absolute_difference_as_percent_of_the_mean_size": 8.7, "mean_absolute_difference_in_changes_between_members_as_percent_of_their_mean_size": 6.7}}}, {"quantity": "shift from free Zr(NEtMe)4's C bonded to 3 H and C, in eV", "methods_and_checks": ["Plane-wave PAW DFT in VASP 6.6.1, as the difference of total energies with and without a core hole, corrected on a surface for the hole's periodic images. Each functional takes the same structure, which r²SCAN+rVV10 in our DFT code relaxed, mostly from a learned potential's proposal. Each element's binding energies are tied to one measured line, so the functionals' agreement on their size shows little, and it's their changes between members that test them. The runs have a frozen core, and on our test molecules r²SCAN's 2p shifts of Al, Si, P and S were on average 6 to 7% larger than all-electron PySCF's, by up to 0.6 eV, and some metals' were off by as large a share or more. A small shift whose initial- and final-state parts nearly cancel can be off by a larger one. A member with unlike atoms of an element gives the sort that its note names. Unless the quantity names an element, that atom can be of another element from one member to the next, as the one that binds comes first. Outside metals each face has its own zero, its vacuum level, so a change of binding energy between faces includes that of their potentials, and spectra wouldn't show it as it stands. Members can differ in their site and coverage, and their own records have the known errors."], "members": [{"member": "bare MgO(100)", "note": "1s of C in Zr(NEtMe)4, bonded to 3 H and C; counted from free Zr(NEtMe)4's C bonded to 3 H and C; its sort is unchecked against measurements", "r²SCAN": -0.81, "HSE06": -0.82, "PBEsol": -0.82}, {"member": "bare α-Al₂O₃(0001)", "note": "1s of C in Zr(NEtMe)4, bonded to 3 H and C; counted from free Zr(NEtMe)4's C bonded to 3 H and C; its sort is unchecked against measurements", "r²SCAN": -0.19, "HSE06": -0.19, "PBEsol": -0.19}, {"member": "bare monoclinic ZrO₂(-111)", "note": "1s of C in Zr(NEtMe)4, bonded to 3 H and C; counted from free Zr(NEtMe)4's C bonded to 3 H and C; its sort is unchecked against measurements", "r²SCAN": -0.36, "HSE06": -0.36, "PBEsol": -0.34}], "agreement": {"margin": 0.1, "all methods": {"on_each_member's_sign": {"agree": 3, "disagree": 0}, "on_each_pair's_order": {"agree": 3, "disagree": 0}}, "HSE06 against r²SCAN": {"on_each_member's_sign": {"agree": 3, "disagree": 0}, "on_each_pair's_order": {"agree": 3, "disagree": 0}, "mean_difference": -0.00333, "mean_absolute_difference_as_percent_of_the_mean_size": 0.7, "mean_absolute_difference_in_changes_between_members_as_percent_of_their_mean_size": 1.6}, "PBEsol against r²SCAN": {"on_each_member's_sign": {"agree": 3, "disagree": 0}, "on_each_pair's_order": {"agree": 3, "disagree": 0}, "mean_difference": 0.00333, "mean_absolute_difference_as_percent_of_the_mean_size": 2.2, "mean_absolute_difference_in_changes_between_members_as_percent_of_their_mean_size": 4.8}}}, {"quantity": "shift from the substrate's own line, of a surface atom that the species has changed, in eV", "methods_and_checks": ["Plane-wave PAW DFT in VASP 6.6.1, as the difference of total energies with and without a core hole, corrected on a surface for the hole's periodic images. Each functional takes the same structure, which r²SCAN+rVV10 in our DFT code relaxed, mostly from a learned potential's proposal. Each element's binding energies are tied to one measured line, so the functionals' agreement on their size shows little, and it's their changes between members that test them. The runs have a frozen core, and on our test molecules r²SCAN's 2p shifts of Al, Si, P and S were on average 6 to 7% larger than all-electron PySCF's, by up to 0.6 eV, and some metals' were off by as large a share or more. A small shift whose initial- and final-state parts nearly cancel can be off by a larger one. A member with unlike atoms of an element gives the sort that its note names. Unless the quantity names an element, that atom can be of another element from one member to the next, as the one that binds comes first. Outside metals each face has its own zero, its vacuum level, so a change of binding energy between faces includes that of their potentials, and spectra wouldn't show it as it stands. Members can differ in their site and coverage, and their own records have the known errors."], "members": [{"member": "bare MgO(100)", "note": "2p3/2 of surface Mg bonded to 5 O, and to N of the species; its sort is unchecked against measurements", "r²SCAN": 0.44, "HSE06": 0.49, "PBEsol": 0.41}, {"member": "bare α-Al₂O₃(0001)", "note": "1s of surface O bonded to 3 Al, and to Zr of the species; its sort is unchecked against measurements", "r²SCAN": 0.34, "HSE06": 0.4, "PBEsol": 0.31}, {"member": "bare monoclinic ZrO₂(-111)", "note": "3d5/2 of surface Zr bonded to 6 O, and to N of the species; its sort is unchecked against measurements", "r²SCAN": -0.3, "HSE06": -0.3, "PBEsol": -0.3}], "agreement": {"margin": 0.1, "all methods": {"on_each_member's_sign": {"agree": 3, "disagree": 0}, "on_each_pair's_order": {"agree": 2, "disagree": 0, "too_close_to_tell": 1}}, "HSE06 against r²SCAN": {"on_each_member's_sign": {"agree": 3, "disagree": 0}, "on_each_pair's_order": {"agree": 2, "disagree": 0, "too_close_to_tell": 1}, "mean_difference": 0.0367, "mean_absolute_difference_as_percent_of_the_mean_size": 10.2, "mean_absolute_difference_in_changes_between_members_as_percent_of_their_mean_size": 8.1}, "PBEsol against r²SCAN": {"on_each_member's_sign": {"agree": 3, "disagree": 0}, "on_each_pair's_order": {"agree": 2, "disagree": 0, "too_close_to_tell": 1}, "mean_difference": -0.02, "mean_absolute_difference_as_percent_of_the_mean_size": 5.6, "mean_absolute_difference_in_changes_between_members_as_percent_of_their_mean_size": 4.1}}}]}